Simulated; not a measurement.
{"formula": "NbRe", "space_group": "Pm-3m", "property": "orbital make-up of the electronic states", "method": {"name": "r²SCAN, with Löwdin's projections of the states", "program": "our DFT code", "known_error": "In our tests on 61 crystals, our DFT code and VASP agreed within 0.05 eV on a centre and 1 point on a share nine times in ten, but another choice of orbitals often changes a share by 10 to 60% of itself, and typically moves a centre by 0.1 eV, or by 0.3 for an early metal's d and 0.7 for a metal's p."}, "notes": ["Our DFT code projects the states on free atoms' orbitals, made orthogonal by Löwdin's method, and our own script averages over energy, so counts and shares are approximate.", "A shell's centre is the mean energy of the middle 80% of its filled states, over all its element's atoms, and its marks are the means around their 10% and 90% points. Its count includes its share of the bonds, so a formally empty shell has one too.", "Energies are from the Fermi level, and states are counted down to −12 eV, or −17 for Nb 4d. A shell may have gaps between its marks, so its centre is a mean and needn't be a level. Weight in a distant band can pull a mark far out, and the centre too.", "Densities of states are of both spins, and are converged to about 5%, except beside narrow peaks and in dips. Those at the Fermi level are averaged over about 0.1 eV, so beside a steep edge they take in its tail.", "The rest of the states lies in shells that aren't named, such as most elements' outer s, or in no orbital, as between the atoms. Most metals' empty p shells aren't projected on, so their neighbours' counts and shares take in part of that weight.", "These states are calculated without spin–orbit coupling, which would split Re 5d."], "structure": {"cell": {"a": 3.191}, "sites": [["Nb", "1a", 0, 0, 0], ["Re", "1b", 0.5, 0.5, 0.5]], "relaxed_in": "r²SCAN", "starting_structure": "a calculated one from the Open Quantum Materials Database"}, "values": {"filled_shells": {"Nb 4d": {"electrons_per_atom": 4.1, "centre_eV": -3.12, "lower_mark_eV": -5.2, "upper_mark_eV": -1.3}, "Re 5d": {"electrons_per_atom": 5.9, "centre_eV": -2.87, "lower_mark_eV": -4.8, "upper_mark_eV": -1.1}}, "states_at_the_fermi_level_per_eV_per_atom": 0.22, "mean_states_per_eV_per_atom_in_ranges_from_the_fermi_level": {"−1.5 to 0 eV": 0.55, "−0.3 to 0 eV": 0.28, "0 to 0.3 eV": 0.23, "0 to 1.5 eV": 0.65}, "shares_at_the_fermi_level_percent": {"Re 5d": 40, "Nb 4d": 34, "the rest": 26}, "states_at_the_fermi_level_per_eV_per_atom_of_its_element": {"Nb 4d": 0.15, "Re 5d": 0.18}}, "ground_state": {"method": "r²SCAN", "program": "our DFT code", "energy_above_hull_meV_per_atom": 0, "magnetic_order": "none"}, "notes_on_the_results": {"notes": ["Within 1.5 eV of the Fermi level the density of states, per eV and atom and averaged over about 0.1 eV, is highest (1.35) at the lower end of that range. Within 1.5 eV of the Fermi level it is lowest (0.22) at +0.05 eV."]}, "run_times": {"this_property": ["Our DFT code, r²SCAN single point with density of states (2 atoms, 11×11×11 k-mesh, 21×21×21 k-mesh for the density of states): 6 s on 4 vCPUs (Intel Xeon)."]}}